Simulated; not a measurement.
{"formula": "Mg2Ir2P", "space_group": "P4/mbm", "property": "relaxed structure and formation energy", "method": {"name": "r²SCAN", "program": "our DFT code", "known_error": "On compounds other than oxides and halides in our tests, it missed measured formation enthalpies by 0.06 eV per atom and volumes by 1.6% on average. Its competing phases and elements may have used any of our builds. Put on one zero, their energies agreed within 0.13 meV per atom in nine of ten, but about one magnetic run in fifty ended in another state."}, "notes": ["A learned potential took the relaxation's first steps, and DFT finished it. No distortion of lower symmetry was looked for, except any that an order of spins or orbitals brings, so the crystal may be unstable against one.", "The values with spin–orbit coupling rest on a further run, with no atom moved. All the others leave it out. In our tests on six compounds, our DFT code and VASP differed by 0.01 eV per atom on average in the coupling's effect on the formation energy.", "The hull is built from a list of measured and predicted phases of these elements, in the same method. Most of those were relaxed by a learned potential and then loosely by DFT, which in a few left the potential's cell as it was.", "In our tests the cohesive energies of 22 transition metals missed by 0.4 eV per atom on average, and a compound carries its elements' errors in proportion.", "The states at the Fermi level are averaged over about 0.1 eV.", "The formation energy is relative to hcp Mg, fcc Ir and black P (measured enthalpies usually start from red P or else from white P, which lies higher).", "Our list of phases has no other structure of this formula, so none was compared."], "structure": {"cell": {"a": 6.062, "c": 4.356}, "sites": [["Mg", "4g", 0.1623, 0.6623, 0], ["Ir", "4h", 0.3446, 0.8446, 0.5], ["P", "2b", 0, 0, 0.5]], "relaxed_in": "r²SCAN", "before_relaxation": {"source": "a calculated one from the Alexandria database", "space_group": "P4/mbm", "cell": {"a": 6.113, "c": 4.388}, "sites": [["Mg", "4g", 0.1626, 0.6626, 0], ["Ir", "4h", 0.3446, 0.8446, 0.5], ["P", "2b", 0, 0, 0.5]]}}, "values": {"formation_energy_eV_per_atom": -0.492, "energy_above_hull_meV_per_atom": 116, "cohesive_energy_eV_per_atom": 4.7, "band_gap_eV": 0.0, "states_at_fermi_level_per_eV_per_atom": 0.47, "unenhanced_sommerfeld_coefficient_mJ_per_K2_per_mol_of_atoms": 1.11, "density_g_per_cm3": 9.63, "volume_Å3_per_atom": 16.0, "magnetic_order": "none", "formation_energy_with_spin_orbit_eV_per_atom": -0.468, "band_gap_with_spin_orbit_eV": 0.0, "states_at_fermi_level_with_spin_orbit_per_eV_per_atom": 0.5, "dimensions_of_bonding": 3, "is_polar": false, "nearest_neighbours_Å": {"Ir–P": 2.29, "Mg–Ir": 2.68}, "neighbours": {"Mg": "6 Ir (2 at 2.68 and 4 at 2.91 Å), 5 Mg (1 at 2.78 and 4 at 3.21 Å) and 4 P at 3.15 Å", "Ir": "2 P at 2.29 Å (139° apart), 1 Ir at 2.66 Å and 6 Mg (2 at 2.68 and 4 at 2.91 Å)", "P": "4 Ir at 2.29 Å and 8 Mg at 3.15 Å"}, "lowest_mixture_of_other_formulas": [{"formula": "Mg3Ir3P2", "space_group": "Pnma", "share_of_atoms": 0.8, "formation_energy_eV_per_atom": -0.66, "structure_is_by_analogy": true}, {"formula": "MgIr", "space_group": "Cmce", "share_of_atoms": 0.2, "formation_energy_eV_per_atom": -0.401, "structure_is_from": "the Materials Project"}], "energy_above_that_mixture_meV_per_atom": 116}, "notes_on_the_results": {"notes": ["Through its 4 P, Mg shares edges with 8 Mg, and corners with 12 Mg (Mg–P–Mg 119 to 180°). That count leaves out Ir.", "No lower state came from starting with parallel or opposed spins."]}, "run_times": {"relaxation_and_ground_state": ["The learned potential PET-MAD, first guess at the structure, which DFT may not use (10 atoms): 10 s on 4 vCPUs (AMD EPYC).", "Our DFT code, r²SCAN single point, 10 runs: from 10 s (10 atoms, 200 k-points, light settings) to 36 s (10 atoms, 200 k-points, spin-polarised, light settings) on 4 vCPUs (Intel Xeon), summing to 3.8 min.", "Our DFT code, r²SCAN single point (20 atoms, 100 k-points, spin-polarised, light settings): 8 s on 16 vCPUs (AMD EPYC).", "Our DFT code, r²SCAN relaxation (10 atoms, 216 k-points, 5 steps): 23 s on 4 vCPUs (Intel Xeon).", "Our DFT code, r²SCAN relaxation (10 atoms, 512 k-points, 4 steps): 8 s on 16 vCPUs (AMD EPYC).", "Our DFT code, r²SCAN single point with band energies (10 atoms, 300 k-points, bands at 153 k-points): 8 s on 16 vCPUs (Intel Xeon).", "Our DFT code, r²SCAN single point with density of states (10 atoms, 175 k-points, 1,400-point k-mesh for the density of states): 19 s on 4 vCPUs (Intel Xeon).", "Our DFT code, r²SCAN+SOC single point with density of states (10 atoms, 175 k-points, 1,400-point k-mesh for the density of states): 21 s on 16 vCPUs (AMD EPYC).", "Together these used 30 vCPU-minutes."]}}